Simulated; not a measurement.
{"property": "capture of carriers at a defect's level", "host": "α-Al₂O₃", "formula": "Al2O3", "space_group": "R-3c", "defect": "Y on a site of Al next to Zn on a site of Al", "symbol": "Y_Al–Zn_Al", "level": "(0/-1)", "method": "Every value is calculated by DFT, and not measured, in our plane-wave PAW DFT code. Each is under its method's name: the screened hybrid HSE06; DD-r²SCAN, which is r²SCAN with a share of 1/ε∞ = 0.322 of unscreened exact exchange; the middle-range hybrid HISS; or plain r²SCAN, whose gap is too narrow. The cell has 190 sites, on r²SCAN's lattice, with one mean-value k-point and smooth cutoffs centred on 510 eV (HSE06 and HISS) and 540 eV (DD-r²SCAN and r²SCAN). Each charge's start came from a search of many sites, shapes and spins in r²SCAN and HSE06, on an earlier build. HSE06 relaxed those starts. To find two states that a downhill path joins, one charge's structure is then given the other charge and relaxed. Each method relaxed both states at those spins, and followed each along the line through the minima, with closed shells kept unpolarised. Lower electronic states were searched for at both minima's structures, and not at the other points. The points take a looser SCF tolerance than the default, which moved a test's energy by under 0.2 meV. Where the carrier leaves its orbital on the defect, the difference of the two curves is extended as a straight line. Levels have Kumagai and Oba's correction (Phys. Rev. B 89, 195205), and count from that method's own band edges. The ions beyond the cell are added, as a second vibration that a point charge displaces, to the relaxation energies, Huang–Rhys factors, light, barriers and cross-sections. Cross-sections follow Alkauskas, Yan and Van de Walle (Phys. Rev. B 90, 075202), on each method's anharmonic curves. All take HSE06's electron–phonon coupling with the bands within 26 meV of the edge, uncorrected for the cell's charge, and a point charge's Sommerfeld factor at HSE06's harmonic mean mass. That analysis is by our own code. There is no spin–orbit coupling, dispersion term, vibrational entropy or narrowing of the gap by vibrations.", "lab_check": {"result": "This kind missed most of the marks that were set before it was compared with measurements. Only its levels passed. The figures are HSE06's, mostly for Si, Ge and GaN, and no gate oxide or silicon nitride was checked.", "levels": "Passed in HSE06 and DD-r²SCAN, and missed in the other two. 55 of 57 were found, and missed by 0.13 eV on average (10% of the gap), and by up to 0.67. DD-r²SCAN's missed by 0.13, HISS's by 0.18 and r²SCAN's by 0.28. Differences within a host missed by 0.14 eV, which is 90% of their mean size, though those over 0.2 eV had the right sign in 93% of pairs. The only three in oxides (Ga₂O₃ and ZnO) were all about 0.4 eV too shallow (34 to 71% of their depth). HSE06's gaps of GaN and AlN are 8% too narrow, and the other hybrids' 5 to 16% too wide. Oxides' gaps may be further off.", "relaxation_energies": "Missed. 20 were too large by 0.17 eV on average (53% of the measured mean), as an offset and not a factor, and the other hybrids' were larger still. In GaN about 0.07 eV of that comes from how the measured ones are defined. Changes within a host were good to 28%, and those over 0.1 eV had the right sign in 96% of pairs. Ten phonon energies were 37% too low, largely as they leave out the ions beyond the cell.", "light": "Missed. All 16 energies were too low, by 0.45 eV on average (17%; DD-r²SCAN's missed by 12% and HISS's by 11%) and by up to 1.3 in ZnO, though changes over 0.2 eV within a host all had the right sign. Ten widths in GaN were within 11% on average, but their order was unreliable.", "cross_sections": "Missed badly. 30 of 44 got a value. The 16 that release under three times their relaxation energy were off by a median factor of 10, and by up to 10⁵. The other 14 were off by a median factor of about 6,000, and by up to 10¹⁰ or more, nearly all too low, as were all 7 at attractive centres.", "barriers": "Missed. The cross-sections' own had a value for only 11, which missed by 0.02 eV on average, or as much as their size. Of the 16 classical barriers on the curves, 8 were under 0.1 eV, and the rest were 0.12 to 2.3 eV. So a high barrier or a small cross-section here doesn't show that the real capture is slow."}, "known_error": "A random sample, of 69 levels of 25 defects, was repeated in HSE06 in a cell about twice as large, at one k-point. In gaps over 2 eV the levels moved by 0.3% of the gap on average, the relaxation energies by 1.5% of their mean and the barriers by 5% of theirs. In narrower gaps those were 1.3%, 7% and 27%, the last mostly in a few cases. Cross-sections typically moved under twofold, but at worst by over 10⁵ (in Ge). By the later, fuller set of those repeats, about one in nine distances between the minima, and one in seven Huang–Rhys factors, moved by 10% or more. Searching 26 crossings in all coordinates changed their barriers by about 20% of their mean, and lowered 5 by over 0.1 eV. In a small cell, VASP's HSE06 repeated 172 sums of the two relaxation energies to 0.3% of their mean in the wider gaps, and to 0.5% in the narrower. In one more it ended in another electronic state, and was 55% higher. A barrier that rests on an extended curve is rough. Searching 61 defects again, with three times the random moves, found a lower state at 7 of their 183 stable charges (4%).", "definitions": "Q is the mass-weighted distance along the straight line from the higher charge's minimum (x = 0) to the lower's (x = 1). A charge's relaxation energy is its energy at the other's structure above its own minimum. Its phonon energy is from the cell's curvature along Q about that minimum, and its Huang–Rhys factor counts the phonons in its relaxation. A barrier on the curves is the least classical energy at which the two states meet, with the carrier at its band's edge. Tunnelling or a crossing off the line can make a real activation energy far lower, and a repulsive centre's field adds to it. Marcus's is (released − λ)²/4λ, for the mean relaxation energy λ, where the two are within twofold. A capture is inverted if it releases more than the final charge's relaxation energy. Light's energies are vertical ones, between the level and that band's edge. They're given where they lie in the gap and both charges keep the carrier on the defect, and don't show that it glows. A width is at half height, for a Gaussian. It takes one vibration along the line for all those in the cell, and so is narrower than they would give wherever soft and stiff ones both take part. A cross-section is for direct capture by many phonons alone, into one final structure, and is the coefficient over √(3kT/m), with the density-of-states mass. It leaves out capture through excited or hydrogen-like states, other vibrations, Auger capture and light, so a real one can be far larger. The carrier is taken to be in its band, though many oxides trap holes by themselves. A host's atom between the sites, with an empty site beside it, has sometimes just swung aside by about 1 Å, with its bonds whole. A small v is a vacancy.", "notes_with_values_in_HSE06_unless_they_name_another_method": ["Some of these results are doubtful; see the notes after them."], "band_gap_eV": {"HSE06": 8.11, "DD-r²SCAN": 10.15, "HISS": 9.45, "r²SCAN": 7.15}, "level_above_valence_band_eV": {"HSE06": 1.34, "DD-r²SCAN": 2.34, "HISS": 1.81, "r²SCAN": 0.86}, "distance_between_the_minima_u½Å": {"HSE06": 1.72, "DD-r²SCAN": 1.93, "HISS": 1.9, "r²SCAN": 1.06}, "longest_move_of_an_atom_Å": {"HSE06": 0.15, "DD-r²SCAN": 0.15, "HISS": 0.15, "r²SCAN": 0.08}, "part_of_each_relaxation_energy_from_ions_beyond_the_cell_eV": 0.39, "states": [{"charge": 0, "net_spin_μB": 1, "structure_in_HSE06": "One Zn lies on a 6-fold site of Al, with 6 O at 1.90 to 2.42 Å. One Y lies 0.36 Å from a 6-fold site of Al, with 8 O at 2.07 to 3.04 Å. Those two atoms are 3.38 Å apart.", "relaxation_energy_eV": {"HSE06": 1.0, "DD-r²SCAN": 1.35, "HISS": 1.32, "r²SCAN": 0.72}, "phonon_energy_meV": {"HSE06": 46, "DD-r²SCAN": 49, "HISS": 49, "r²SCAN": 52}, "Huang_Rhys_factor": {"HSE06": 17.0, "DD-r²SCAN": 23.0, "HISS": 22.0, "r²SCAN": 9.8}}, {"charge": -1, "net_spin_μB": 0, "structure_in_HSE06": "One Zn lies on a 6-fold site of Al, with 6 O at 1.92 to 2.26 Å. One Y lies 0.32 Å from a 6-fold site of Al, with 6 O at 2.03 to 2.30 Å. Those two atoms are 3.41 Å apart.", "relaxation_energy_eV": {"HSE06": 1.39, "DD-r²SCAN": 1.63, "HISS": 1.62, "r²SCAN": 0.83}, "phonon_energy_meV": {"HSE06": 54, "DD-r²SCAN": 54, "HISS": 55, "r²SCAN": 57}, "Huang_Rhys_factor": {"HSE06": 22.0, "DD-r²SCAN": 26.0, "HISS": 26.0, "r²SCAN": 11.0}}], "electron_capture": {"reaction": "Y_Al–Zn_Al(0) + e⁻ → Y_Al–Zn_Al(-1)", "centre": "neutral", "energy_released_eV": {"HSE06": 6.77, "DD-r²SCAN": 7.81, "HISS": 7.63, "r²SCAN": 6.29}, "barrier_on_the_curves_eV": {"HSE06": "over 2.5", "DD-r²SCAN": "over 2.5", "HISS": "over 2.5", "r²SCAN": "over 2.5"}, "Marcus's_barrier_eV": {"HSE06": "over 2.5", "DD-r²SCAN": "over 2.5", "HISS": "over 2.5", "r²SCAN": "over 2.5"}, "emitted_light_eV": {"HSE06": 5.38, "DD-r²SCAN": 6.18, "HISS": 6.02, "r²SCAN": 5.46}, "its_width_at_0_K_eV": {"HSE06": 0.75, "DD-r²SCAN": 0.78, "HISS": 0.78, "r²SCAN": 0.62}, "absorbed_light_that_frees_the_carrier_eV": {"HSE06": 7.77, "DD-r²SCAN": 9.16, "HISS": 8.95, "r²SCAN": 7.01}, "doubts_on_the_cross_section": "In HSE06 the capture releases over three times its relaxation energy, where one vibration gives far too little, and other routes usually take over.", "direct_multiphonon_cross_section_at_300_K_cm²": {"HSE06": "under 1e-24", "DD-r²SCAN": "under 1e-24", "HISS": "under 1e-24", "r²SCAN": "under 1e-24"}, "in_HSE06": {"coupling_eV_per_u½Å": 0.021, "coupling_taken_at": "Y_Al–Zn_Al(-1)", "Sommerfeld_factor_at_300_K": 1.0}}, "hole_capture": {"reaction": "Y_Al–Zn_Al(-1) + h⁺ → Y_Al–Zn_Al(0)", "centre": "attractive", "energy_released_eV": {"HSE06": 1.34, "DD-r²SCAN": 2.34, "HISS": 1.81, "r²SCAN": 0.86}, "barrier_rests_on_an_extended_curve_in": "HSE06, DD-r²SCAN, HISS and r²SCAN", "barrier_on_the_curves_eV": {"HSE06": 0.05, "HISS": 0.08, "r²SCAN": 0.01}, "Marcus's_barrier_eV": {"HSE06": 0.0, "DD-r²SCAN": 0.12, "HISS": 0.02, "r²SCAN": 0.0}, "emitted_light_eV": {"HSE06": 0.34, "DD-r²SCAN": 0.99, "HISS": 0.5, "r²SCAN": 0.14}, "its_width_at_0_K_eV": {"DD-r²SCAN": 0.62}, "absorbed_light_that_frees_the_carrier_eV": {"HSE06": 2.73, "DD-r²SCAN": 3.97, "HISS": 3.43, "r²SCAN": 1.69}, "doubts_on_the_cross_section": "An attractive centre often captures much faster through its hydrogen-like states.", "direct_multiphonon_cross_section_at_300_K_cm²": {"HSE06": 1e-14, "DD-r²SCAN": 2.4e-16, "HISS": 6.8e-15, "r²SCAN": 8.5e-15}, "its_range_among_the_hybrids_in_decades": 1.6, "in_HSE06": {"coupling_eV_per_u½Å": 0.013, "coupling_taken_at": "Y_Al–Zn_Al(0)", "Sommerfeld_factor_at_300_K": 15.0, "coefficient_at_300_K_cm³_per_s": 8.3e-08, "cross_section_cm²": {"150 K": 2e-14, "450 K": 7.5e-15}, "its_activation_energy_near_300_K_eV": -0.02}}, "agreement_between_methods": {"the_level_lies": {"in the gap's lower half": "HSE06, DD-r²SCAN, HISS and r²SCAN"}, "the_lower_barrier_on_the_curves_is": {"the hole's": "HSE06, DD-r²SCAN, HISS and r²SCAN"}, "the_electron's_capture_is": {"inverted": "HSE06, DD-r²SCAN, HISS and r²SCAN"}, "the_hole's_capture_is": {"inverted": "HSE06, DD-r²SCAN, HISS and r²SCAN"}, "range_of_λ_among_the_hybrids_as_percent_of_its_mean": 21}, "atoms_in_HSE06": {"orbital_that_takes_the_carrier": "By Löwdin's projections at x = 0.5 and one k-point, which can make like atoms differ, it has 52% on O11 (mostly p), 18% on O4 (mostly p) and 8% on O14 (mostly p), and 2% on the half of the atoms that is furthest from the defect.", "bonds_and_near_distances_that_change_most_Å_from_0_to_-1": ["O11–Zn1 2.417 → 2.257", "Al2–O11 1.919 → 1.790", "O4–O11 2.30 → 2.43", "O15–Al3 1.879 → 1.968", "O12–Y1 2.998 → 3.084", "Al2–O13 1.909 → 1.993", "Al1–O8 1.849 → 1.922"], "columns": "atom | place at x = 0, in Å from the defect's middle | move to x = 1, in Å | moments at x = 0 and 1, in μB | Bader charges likewise", "nearest_atoms": ["Zn1 | 1.16 -0.65 1.04 | 0.00 -0.05 -0.09 | 0.02 0.00 | 1.38 1.38", "Y1 | -1.16 0.65 -1.04 | -0.03 0.05 -0.03 | 0.01 0.00 | 2.21 2.20", "O1 | 2.96 -0.79 1.64 | 0.00 0.01 0.01 | 0.01 0.00 | -1.62 -1.64", "O2 | 0.33 0.99 1.59 | 0.01 -0.01 0.01 | 0.01 0.00 | -1.63 -1.65", "O3 | 0.16 -2.18 1.70 | -0.01 0.00 0.00 | 0.00 0.00 | -1.64 -1.65", "O4 | -0.04 -1.06 -0.57 | -0.14 0.06 -0.02 | 0.17 0.00 | -1.46 -1.58", "O5 | -0.36 2.48 -0.51 | 0.01 0.02 0.00 | 0.00 0.00 | -1.65 -1.66", "O6 | -3.17 0.62 -0.52 | -0.02 -0.01 0.01 | 0.00 0.00 | -1.65 -1.66", "O7 | 1.88 0.66 -0.64 | 0.00 0.02 0.01 | 0.00 0.00 | -1.67 -1.68", "O8 | 0.30 0.67 -2.79 | 0.00 -0.01 0.00 | 0.00 0.00 | -1.68 -1.67", "O9 | -2.01 -0.59 -2.77 | -0.02 0.01 -0.02 | 0.00 0.00 | -1.67 -1.68", "O10 | -1.95 2.04 -2.75 | 0.00 0.02 -0.02 | 0.00 0.00 | -1.68 -1.68", "O11 | 2.03 -2.04 -0.73 | -0.01 0.03 0.07 | 0.62 0.00 | -1.15 -1.68", "Al1 | 1.23 -0.68 -1.93 | 0.00 -0.04 0.10 | 0.01 0.00 | 2.59 2.59", "Al2 | 3.61 -2.03 0.36 | -0.07 0.00 -0.07 | 0.01 0.00 | 2.59 2.59", "O12 | -1.92 -0.72 1.52 | -0.03 -0.01 0.04 | 0.00 0.00 | -1.72 -1.72", "Al3 | 1.10 -3.50 -1.45 | 0.07 0.07 0.06 | 0.01 0.00 | 2.59 2.59", "O13 | 5.04 -2.05 1.62 | -0.01 -0.01 -0.01 | 0.00 0.00 | -1.72 -1.72", "O14 | 2.62 -3.41 -2.72 | 0.01 -0.04 -0.04 | 0.07 0.00 | -1.67 -1.73", "O15 | 0.40 -4.69 -2.73 | 0.02 0.01 0.01 | 0.00 0.00 | -1.73 -1.73"]}, "curves_in_HSE06": {"columns": "x | Q in u½Å | the cell's energy in eV above its own minimum, of Y_Al–Zn_Al(0) | of Y_Al–Zn_Al(-1). Brackets mark a point that the curve leaves out, as one charge's electrons are changing their state there or before it, and a dash one that wasn't obtained.", "points": ["-1.78 | -3.08 | 2.603 | 7.250", "-1.32 | -2.27 | 1.404 | 5.101", "-0.87 | -1.51 | 0.607 | 3.381", "-0.44 | -0.76 | 0.151 | 2.029", "0.00 | 0.00 | 0.000 | 0.994", "0.25 | 0.43 | 0.046 | 0.565", "0.50 | 0.86 | 0.176 | 0.254", "0.75 | 1.29 | 0.374 | 0.064", "1.00 | 1.72 | 0.608 | 0.000", "1.37 | 2.36 | (0.965) | 0.145", "1.75 | 3.02 | – | 0.607", "2.13 | 3.68 | – | 1.410", "2.53 | 4.36 | – | 2.611"]}, "host_crystal": {"primitive_cell_Å": ["-4.7596 0.0000 0.0000", "2.3798 -4.1219 0.0000", "-2.3798 1.3740 4.3321"], "supercell_matrix": [[-2, -3, -1], [0, 2, -1], [3, 0, -1]], "nearest_image_Å": 12.7, "means_over_directions_in_r²SCAN": {"optical_permittivity": 3.1, "static_permittivity": 10.1, "mean_longitudinal_optical_phonon_meV": 108}, "masses_of_one_band_and_valley_in_HSE06": {"electron": {"density_of_states": 0.38, "harmonic_mean": 0.38}, "hole": {"density_of_states": 2.1, "harmonic_mean": 0.9}}}, "notes_on_the_results": {"notes_with_values_in_HSE06_unless_they_name_another_method": ["This Y_Al–Zn_Al(-1) lies 0.09 eV above the lowest that was found at that charge, and so is metastable. The level between the two charges' lowest states is at 1.26 eV from the valence band's edge."]}, "run_times": ["HSE06 relaxation and search for lower electronic states in our DFT code, 4 runs (190 atoms): 18 to 33 s each on one H100.", "HSE06 in our DFT code: both charges' relaxations, the points of both curves, and the searches for lower electronic states (190 atoms): 153 s on one H100.", "HSE06 relaxation of the perfect supercell, and band edges in the primitive cell, in our DFT code (190 atoms): 22 s on one H200.", "HSE06 electron–phonon couplings with the band edges in our DFT code (190 atoms): 112 s on one H100.", "DD-r²SCAN in our DFT code: both charges' relaxations, the points of both curves, and the searches for lower electronic states (190 atoms): 196 s on one H100.", "DD-r²SCAN relaxation of the perfect supercell, and band edges in the primitive cell, in our DFT code (190 atoms): 14 s on one H200.", "HISS in our DFT code: both charges' relaxations, the points of both curves, and the searches for lower electronic states (190 atoms): 219 s on one H100.", "HISS relaxation of the perfect supercell, and band edges in the primitive cell, in our DFT code (190 atoms): 28 s on one H200.", "r²SCAN in our DFT code: both charges' relaxations, the points of both curves, and the searches for lower electronic states (190 atoms): 656 s on 32 vCPUs (Intel Xeon 6975P-C).", "r²SCAN relaxation of the perfect supercell, and band edges in the primitive cell, in our DFT code (190 atoms): 12 s on 32 vCPUs (AMD EPYC)."]}